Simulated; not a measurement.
{"formula": "DyPdIn", "space_group": "P-62m", "property": "phonon-limited electrical resistivity", "method": {"name": "Harmonic phonons and their coupling to the electrons by linear response in r²SCAN, without spin–orbit coupling, and then the Boltzmann equation, whose result our own script scales to the converged plasma energy", "program": "our DFT code", "known_error": "In our tests it gave 0.35 to 1.6 times the measured resistivities of 37 compounds, and typically 0.85 times, but no crystal in those tests has 4f moments."}, "notes": ["The mesh of phonons stands for a supercell 11 Å wide. The electrons' smearing of 0.4 eV, with which the phonons were calculated, can hide a weak charge-density wave. For the sums over the Fermi surface, the phonons and their coupling were interpolated onto a much denser mesh.", "The resistivity that is given without an axis is the inverse of the conductivity's mean over directions, the mean free path is a mean too, and the plasma energy a root mean square.", "In our tests on 20 superconductors, λ in r²SCAN was typically 1.5 times the value inferred from experiment.", "The remaining notes are on the crystal's structure and ground state.", "Dy is calculated as trivalent, with its 4f electrons held in the core, so their moment and levels are left out. Its PAW file is pslibrary's, regenerated with an added f projector that was set by agreement with VASP."], "caution": "Some of these results are doubtful; see the notes after them.", "values": {"resistivity_300K_microohm_cm": 55, "resistivity_by_axis_300K_microohm_cm": {"a": 86, "c": 32}, "resistivity_rise_300K_percent_per_K": 0.34, "resistivity_77K_microohm_cm": 11, "resistivity_of_8nm_wire_along_best_of_three_axes_300K_microohm_cm": 36, "current_weighted_mean_free_path_300K_nm": 4.0, "drude_lifetime_300K_fs": 6.2, "electronic_thermal_conductivity_by_wiedemann_franz_300K_W_per_m_K": 13, "plasma_energy_eV": 3.8, "plasma_energy_by_axis_eV": {"a": 2.9, "c": 5.1}, "root_mean_square_fermi_speed_1e6_m_per_s": 0.35, "states_of_both_spins_at_fermi_level_per_eV_per_atom": 0.97, "electron_phonon_coupling_lambda": 0.83, "transport_electron_phonon_coupling": 0.77, "phonon_energy_below_which_half_of_the_transport_coupling_lies_meV": 10, "phonon_energy_below_which_half_of_the_resistivity_at_77K_lies_meV": 9.5}, "structure": {"cell": {"a": 7.681, "c": 3.797}, "sites": [["Dy", "3f", 0.4079, 0, 0], ["Pd", "1a", 0, 0, 0], ["Pd", "2d", "1/3", "2/3", 0.5], ["In", "3g", 0.7403, 0, 0.5]], "relaxed_in": "r²SCAN", "starting_structure": "a calculated one from the Open Quantum Materials Database"}, "ground_state": {"method": "r²SCAN", "program": "our DFT code", "energy_above_hull_meV_per_atom": 0, "magnetic_order_without_4f_moments": "none"}, "notes_on_the_results": {"notes": ["The density of states is averaged over much less than 0.1 eV, and a mean over that range differs from it.", "In μΩ cm, the resistivity is 1207 times the transport coupling, λ_tr, over the square of the plasma energy in eV, times 0.98 for how fully 300 K excites the phonons, and times 0.86 for the rest: the current favours the states that scatter least, and the bands change within kT of the Fermi level. The rise with temperature and the value at 77 K are by Ziman's formula, which at 77 K lay 10 to 80% above the full Boltzmann equation in our tests.", "The wire is a square one along c, the best of three directions at right angles, whose walls scatter every electron diffusely. Wires in other directions may differ: in our two tests on cubic metals, they gave up to 7% more in NiAl, and about twice as much in ReO₃.", "The mean free path isn't scaled to the converged plasma energy, and its convergence with the mesh for the Fermi surface wasn't checked. With an eighth of the points on the mesh for the Fermi surface, the resistivity comes out within 1%, and the wire's differs by 1%. The full mesh's density of states is within 3% of the converged one. The phonons' own mesh wasn't refined. At q = (0, 0, 0.5) and q = (0.5, 0, 0.5) in the reciprocal axes of the cell that is given, where a distortion would double the primitive cell, the phonons are merely interpolated, so an instability there could be missed.", "The Fermi level lies on a narrow peak, where the density of states is 53% above its mean over about 0.2 eV either way. The smeared phonons don't feel that peak, and scattering would wash it out, so λ may be too high. Spin fluctuations are left out, and if they are strong here they would add to the resistivity. The 4f moments of Dy, which would scatter the carriers too, are left out.", "The remaining notes are on the crystal's structure and ground state.", "Learned potentials relaxed some other structures of this formula and put them higher, and DFT didn't calculate them, so one may still be lower."]}, "run_times": {"this_property": ["Our DFT code, r²SCAN single point, 2 runs (9 atoms): 9 s (54 k-points) and 28 s (637 k-points) on 4 vCPUs (AMD EPYC).", "Our DFT code, r²SCAN relaxation (9 atoms, 250 k-points, 7 steps): 34 s on 4 vCPUs (AMD EPYC).", "Our DFT code, r²SCAN relaxation (9 atoms, 637 k-points, 6 steps): 18 s on 16 vCPUs (AMD EPYC).", "Our DFT code, r²SCAN DFPT electron–phonon coupling with its ground state, Boltzmann resistivity and Eliashberg equations (9 atoms, 324 k-points, 12-point q-mesh, 6,144-point fine k- and q-mesh): 16 min on 60 vCPUs (Intel Xeon).", "Together these used 16 vCPU-hours."]}}